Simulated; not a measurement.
{"material": "Pb(001) on OsB₂(110) (ruthenium diboride structure)", "family": "metal films on borides", "design": {"metal": "Pb(001)", "substrate": "OsB2(110)"}, "interface": "Pb(001) on OsB₂(110) (ruthenium diboride structure)", "metal_structure": "fcc", "model": "A clean film on a clean face, at 0 K. It is strained to a common cell with at least six of its atoms to a layer, and never to a smaller one or a multiple of that, even where the two lattices match, so it usually meets the face at many different sites. The work of adhesion is the work to part them, or twice the metal's surface energy if that is less. The contact angle follows from it by the Young–Dupré equation.", "method": "r²SCAN+rVV10 with PAW at 450 eV, in the DFT code. The learned potential PET-MAD searched for the face's reconstruction and the film's placing, and DFT relaxed the lowest that it found, with the ceramic's lower half held and the film's outer layers rigid. There is no dipole correction. The metal's surface energy is for the film's own strain, by r²SCAN+rVV10, with its own PAW datasets and a smooth cutoff centred on 330 eV. The crystal was strained in the plane as the film is, and its planes' spacing was relaxed. A slab of eight such planes, with one cell in the plane and so no room to reconstruct, was relaxed, and counted from that crystal. With no strain that method gives 0.47 J/m², against 0.47 at 450 eV in the DFT code. Each material's crystal, the ceramic's surface energy and an insulator's band edges were calculated once beforehand, and aren't among this design's timed runs. The crystals and edges are from the DFT code, and a surface energy whose method isn't given above is from the DFT code.", "check_against_measurements": {"summary": "The work of adhesion was compared with published wetting, mostly read at second hand (Samsonov 1973, Passerone 2006 and 2007, and others). Nearly all is of liquid drops, whose works were divided by 0.78, the median ratio of the liquids' measured tensions to the calculated surface energies. On 18 pairs, changes were 1.21 J/m² off, against 1.36 for predicting none. All 18 were calculated to wet fully, though 13 were measured at over 90°, perhaps on oxidised faces. Each value is then twice the metal's surface energy, whatever the substrate. With one disputed pair, Cu on TiB₂, the method is no better than predicting no change. The height is unchecked. Those pairs are all on TiB₂, ZrB₂ and HfB₂, so the other borides are unchecked, as are films of Sb, Bi and compounds.", "properties": {"work of adhesion": {"bar": "missed, with an error in a change of 1.21 J/m² where at most 0.45 was allowed, and 55% of signs right where 80% were needed", "least_change_taken_as_resolved": "1.3 J/m²"}}}, "caution": "Some of these results are doubtful; see the notes after them.", "work_of_adhesion_J_per_m2": 1.05, "work_to_part_J_per_m2": 1.5, "work_to_part_before_sides_relax_J_per_m2": 1.63, "work_to_part_by_PET_MAD_J_per_m2": 1.0, "given_back_as_sides_relax_J_per_m2": {"film": 0.08, "ceramic": 0.05}, "contact_angle_degrees": 0, "metal_surface_energy_J_per_m2": 0.52, "ceramic_surface_energy_mean_of_both_faces_J_per_m2": 2.48, "first_layer_above_highest_ceramic_atom_angstrom": 2.29, "first_layer_to_nearest_ceramic_atom": {"Pb–B": {"least_angstrom": 2.47, "mean_angstrom": 2.75, "film_atoms": 10, "film_atoms_near_the_least": 5, "near_means_within_angstrom": 0.35}, "Pb–Os": {"least_angstrom": 2.87, "mean_angstrom": 3.03, "film_atoms": 10, "film_atoms_near_the_least": 8, "near_means_within_angstrom": 0.35}}, "in_the_top_angstrom_of_a_cell_of_the_bare_face": "4 B and 2 Os", "area_angstrom2": 134.0, "film_principal_strains": [0.0504, 0.0395], "angle_as_laid_between_film_shortest_in_plane_bond_and_face_shortest_repeat_degrees": 26.8, "k_mesh": [3, 2, 1], "crystals": ["OsB₂ is indexed in Pmmn, with a = 2.871 Å, b = 4.674 Å, c = 4.071 Å, as DFT relaxed it. It started from the Crystallography Open Database's entry 1510804, which PET-MAD relaxed first."], "structure_relaxed_by_PET_MAD": {"cell_angstrom": [[0.0, 8.143, 0.0], [-16.455, 0.0, 0.0], [0.0, 0.0, 28.775]], "elements": ["B", "B", "B", "B", "B", "B", "B", "B", "B", "B", "B", "B", "Os", "Os", "Os", "Os", "Os", "Os", "Os", "Os", "Os", "Os", "Os", "Os", "B", "B", "B", "B", "B", "B", "B", "B", "B", "B", "B", "B", "B", "B", "B", "B", "B", "B", "B", "B", "B", "B", "B", "B", "Os", "Os", "Os", "Os", "Os", "Os", "Os", "Os", "Os", "Os", "Os", "Os", "B", "B", "B", "B", "B", "B", "B", "B", "B", "B", "B", "B", "B", "B", "B", "B", "B", "B", "B", "B", "B", "B", "B", "B", "Os", "Os", "Os", "Os", "Os", "Os", "Os", "Os", "Os", "Os", "Os", "Os", "B", "B", "B", "B", "B", "B", "B", "B", "B", "B", "B", "B", "B", "B", "B", "B", "B", "B", "B", "B", "B", "B", "B", "B", "Os", "Os", "Os", "Os", "Os", "Os", "Os", "Os", "Os", "Os", "Os", "Os", "B", "B", "B", "B", "B", "B", "B", "B", "B", "B", "B", "B", "Pb", "Pb", "Pb", "Pb", "Pb", "Pb", "Pb", "Pb", "Pb", "Pb", "Pb", "Pb", "Pb", "Pb", "Pb", "Pb", "Pb", "Pb", "Pb", "Pb", "Pb", "Pb", "Pb", "Pb", "Pb", "Pb", "Pb", "Pb", "Pb", "Pb", "Pb", "Pb", "Pb", "Pb", "Pb", "Pb", "Pb", "Pb", "Pb", "Pb"], "positions_angstrom": [[-1.711, 1.475, 5.5], [-7.196, 1.475, 5.5], [-12.681, 1.475, 5.5], [-1.711, 5.546, 5.5], [-7.196, 5.546, 5.5], [-12.681, 5.546, 5.5], [-4.453, 2.595, 5.5], [-9.938, 2.595, 5.5], [-15.423, 2.595, 5.5], [-4.453, 6.666, 5.5], [-9.938, 6.666, 5.5], [-15.423, 6.666, 5.5], [-2.544, 3.448, 5.966], [-8.029, 3.448, 5.966], [-13.514, 3.448, 5.966], [-2.544, 7.519, 5.966], [-8.029, 7.519, 5.966], [-13.514, 7.519, 5.966], [-5.286, 0.622, 5.967], [-10.771, 0.622, 5.967], [-16.256, 0.622, 5.967], [-5.286, 4.694, 5.967], [-10.771, 4.694, 5.967], [-16.256, 4.694, 5.967], [-0.574, 2.615, 6.246], [-6.059, 2.615, 6.246], [-11.544, 2.615, 6.246], [-0.574, 6.686, 6.246], [-6.059, 6.686, 6.246], [-11.544, 6.686, 6.246], [-3.316, 1.455, 6.247], [-8.802, 1.455, 6.247], [-14.287, 1.455, 6.247], [-3.316, 5.526, 6.247], [-8.802, 5.526, 6.247], [-14.287, 5.526, 6.247], [-0.205, 1.477, 7.864], [-5.69, 1.477, 7.864], [-11.175, 1.477, 7.864], [-0.205, 5.548, 7.864], [-5.69, 5.548, 7.864], [-11.175, 5.548, 7.864], [-2.948, 2.594, 7.864], [-8.433, 2.594, 7.864], [-13.918, 2.594, 7.864], [-2.948, 6.666, 7.864], [-8.433, 6.666, 7.864], [-13.918, 6.666, 7.864], [-0.978, 3.45, 8.377], [-6.463, 3.45, 8.377], [-11.948, 3.45, 8.377], [-0.978, 7.521, 8.377], [-6.463, 7.521, 8.377], [-11.948, 7.521, 8.377], [-3.72, 0.622, 8.376], [-9.205, 0.622, 8.376], [-14.69, 0.622, 8.376], [-3.72, 4.693, 8.376], [-9.205, 4.693, 8.376], [-14.69, 4.693, 8.376], [-4.494, 2.6, 8.829], [-9.979, 2.6, 8.829], [-15.464, 2.6, 8.829], [-4.494, 6.672, 8.829], [-9.979, 6.672, 8.829], [-15.464, 6.672, 8.829], [-1.752, 1.471, 8.829], [-7.237, 1.471, 8.829], [-12.722, 1.471, 8.829], [-1.752, 5.542, 8.829], [-7.237, 5.542, 8.829], [-12.722, 5.542, 8.829], [-4.165, 1.472, 10.33], [-9.649, 1.476, 10.334], [-15.135, 1.475, 10.333], [-4.164, 5.543, 10.333], [-9.647, 5.547, 10.332], [-15.139, 5.546, 10.331], [-1.421, 2.598, 10.33], [-6.907, 2.595, 10.336], [-12.392, 2.599, 10.335], [-1.423, 6.668, 10.332], [-6.909, 6.666, 10.335], [-12.392, 6.672, 10.332], [-4.945, 3.434, 10.802], [-10.429, 3.44, 10.801], [-15.916, 3.439, 10.806], [-4.949, 7.505, 10.796], [-10.428, 7.511, 10.8], [-15.915, 7.509, 10.802], [-2.204, 0.628, 10.792], [-7.692, 0.627, 10.799], [-13.176, 0.634, 10.799], [-2.205, 4.7, 10.804], [-7.694, 4.7, 10.796], [-13.179, 4.704, 10.792], [-2.973, 2.599, 11.284], [-8.46, 2.596, 11.282], [-13.945, 2.598, 11.29], [-2.975, 6.672, 11.282], [-8.462, 6.668, 11.291], [-13.946, 6.671, 11.278], [-0.235, 1.466, 11.286], [-5.716, 1.469, 11.277], [-11.204, 1.472, 11.286], [-0.235, 5.543, 11.292], [-5.718, 5.536, 11.287], [-11.204, 5.549, 11.272], [-2.602, 1.454, 12.815], [-8.099, 1.443, 12.858], [-13.579, 1.47, 12.864], [-2.601, 5.532, 12.851], [-8.101, 5.518, 12.858], [-13.59, 5.546, 12.836], [-5.342, 2.59, 12.852], [-10.834, 2.61, 12.844], [-16.328, 2.6, 12.831], [-5.338, 6.664, 12.848], [-10.834, 6.675, 12.852], [-16.342, 6.686, 12.845], [-3.372, 3.433, 13.226], [-8.863, 3.436, 13.229], [-14.355, 3.458, 13.249], [-3.38, 7.517, 13.201], [-8.866, 7.507, 13.245], [-14.367, 7.531, 13.233], [-0.644, 0.622, 13.212], [-6.133, 0.59, 13.223], [-11.614, 0.622, 13.238], [-0.636, 4.685, 13.242], [-6.133, 4.687, 13.224], [-11.632, 4.691, 13.208], [-1.455, 2.59, 13.674], [-6.935, 2.586, 13.618], [-12.425, 2.609, 13.654], [-1.466, 6.685, 13.678], [-6.94, 6.654, 13.629], [-12.434, 6.687, 13.608], [-4.198, 1.444, 13.637], [-9.687, 1.465, 13.638], [-15.179, 1.459, 13.643], [-4.19, 5.548, 13.656], [-9.698, 5.519, 13.668], [-15.182, 5.542, 13.616], [-11.297, 9.43, 16.097], [-9.307, 6.571, 16.104], [-8.092, 11.483, 16.07], [-14.548, 7.824, 16.104], [-12.655, 12.549, 15.931], [-19.223, 9.9, 15.898], [-17.775, 6.26, 16.098], [-15.941, 11.311, 15.843], [-22.644, 8.337, 16.081], [-21.206, 12.852, 16.004], [-10.372, 12.077, 18.48], [-8.664, 8.953, 18.33], [-7.026, 5.678, 18.369], [-13.665, 10.298, 18.4], [-11.998, 7.056, 18.28], [-18.532, 12.099, 18.45], [-16.912, 8.772, 18.406], [-15.241, 5.473, 18.346], [-21.776, 10.531, 18.393], [-20.263, 7.229, 18.29], [-11.131, 9.64, 20.798], [-9.485, 6.383, 20.798], [-7.84, 11.269, 20.798], [-14.422, 8.012, 20.798], [-12.776, 12.897, 20.798], [-19.358, 9.64, 20.798], [-17.713, 6.383, 20.798], [-16.067, 11.269, 20.798], [-22.65, 8.012, 20.798], [-21.004, 12.897, 20.798], [-10.308, 12.083, 23.275], [-8.663, 8.826, 23.275], [-7.017, 5.569, 23.275], [-13.599, 10.455, 23.275], [-11.954, 7.198, 23.275], [-18.536, 12.083, 23.275], [-16.89, 8.826, 23.275], [-15.245, 5.569, 23.275], [-21.827, 10.455, 23.275], [-20.181, 7.198, 23.275]]}, "structure_relaxed_by_DFT": {"cell_angstrom": [[0.0, 8.143, 0.0], [-16.455, 0.0, 0.0], [0.0, 0.0, 28.775]], "elements": ["B", "B", "B", "B", "B", "B", "B", "B", "B", "B", "B", "B", "Os", "Os", "Os", "Os", "Os", "Os", "Os", "Os", "Os", "Os", "Os", "Os", "B", "B", "B", "B", "B", "B", "B", "B", "B", "B", "B", "B", "B", "B", "B", "B", "B", "B", "B", "B", "B", "B", "B", "B", "Os", "Os", "Os", "Os", "Os", "Os", "Os", "Os", "Os", "Os", "Os", "Os", "B", "B", "B", "B", "B", "B", "B", "B", "B", "B", "B", "B", "B", "B", "B", "B", "B", "B", "B", "B", "B", "B", "B", "B", "Os", "Os", "Os", "Os", "Os", "Os", "Os", "Os", "Os", "Os", "Os", "Os", "B", "B", "B", "B", "B", "B", "B", "B", "B", "B", "B", "B", "B", "B", "B", "B", "B", "B", "B", "B", "B", "B", "B", "B", "Os", "Os", "Os", "Os", "Os", "Os", "Os", "Os", "Os", "Os", "Os", "Os", "B", "B", "B", "B", "B", "B", "B", "B", "B", "B", "B", "B", "Pb", "Pb", "Pb", "Pb", "Pb", "Pb", "Pb", "Pb", "Pb", "Pb", "Pb", "Pb", "Pb", "Pb", "Pb", "Pb", "Pb", "Pb", "Pb", "Pb", "Pb", "Pb", "Pb", "Pb", "Pb", "Pb", "Pb", "Pb", "Pb", "Pb", "Pb", "Pb", "Pb", "Pb", "Pb", "Pb", "Pb", "Pb", "Pb", "Pb"], "positions_angstrom": [[-1.711, 1.475, 5.5], [-7.196, 1.475, 5.5], [-12.681, 1.475, 5.5], [-1.711, 5.546, 5.5], [-7.196, 5.546, 5.5], [-12.681, 5.546, 5.5], [-4.453, 2.595, 5.5], [-9.938, 2.595, 5.5], [-15.423, 2.595, 5.5], [-4.453, 6.666, 5.5], [-9.938, 6.666, 5.5], [-15.423, 6.666, 5.5], [-2.544, 3.448, 5.966], [-8.029, 3.448, 5.966], [-13.514, 3.448, 5.966], [-2.544, 7.519, 5.966], [-8.029, 7.519, 5.966], [-13.514, 7.519, 5.966], [-5.286, 0.622, 5.967], [-10.771, 0.622, 5.967], [-16.256, 0.622, 5.967], [-5.286, 4.694, 5.967], [-10.771, 4.694, 5.967], [-16.256, 4.694, 5.967], [-0.574, 2.615, 6.246], [-6.059, 2.615, 6.246], [-11.544, 2.615, 6.246], [-0.574, 6.686, 6.246], [-6.059, 6.686, 6.246], [-11.544, 6.686, 6.246], [-3.316, 1.455, 6.247], [-8.802, 1.455, 6.247], [-14.287, 1.455, 6.247], [-3.316, 5.526, 6.247], [-8.802, 5.526, 6.247], [-14.287, 5.526, 6.247], [-0.205, 1.477, 7.864], [-5.69, 1.477, 7.864], [-11.175, 1.477, 7.864], [-0.205, 5.548, 7.864], [-5.69, 5.548, 7.864], [-11.175, 5.548, 7.864], [-2.948, 2.594, 7.864], [-8.433, 2.594, 7.864], [-13.918, 2.594, 7.864], [-2.948, 6.666, 7.864], [-8.433, 6.666, 7.864], [-13.918, 6.666, 7.864], [-0.978, 3.45, 8.377], [-6.463, 3.45, 8.377], [-11.948, 3.45, 8.377], [-0.978, 7.521, 8.377], [-6.463, 7.521, 8.377], [-11.948, 7.521, 8.377], [-3.72, 0.622, 8.376], [-9.205, 0.622, 8.376], [-14.69, 0.622, 8.376], [-3.72, 4.693, 8.376], [-9.205, 4.693, 8.376], [-14.69, 4.693, 8.376], [-4.494, 2.6, 8.829], [-9.979, 2.6, 8.829], [-15.464, 2.6, 8.829], [-4.494, 6.672, 8.829], [-9.979, 6.672, 8.829], [-15.464, 6.672, 8.829], [-1.752, 1.471, 8.829], [-7.237, 1.471, 8.829], [-12.722, 1.471, 8.829], [-1.752, 5.542, 8.829], [-7.237, 5.542, 8.829], [-12.722, 5.542, 8.829], [-4.173, 1.479, 10.321], [-9.655, 1.482, 10.321], [-15.142, 1.48, 10.321], [-4.168, 5.551, 10.324], [-9.655, 5.554, 10.32], [-15.147, 5.55, 10.321], [-1.428, 2.59, 10.314], [-6.911, 2.588, 10.324], [-12.402, 2.591, 10.324], [-1.429, 6.66, 10.322], [-6.912, 6.657, 10.323], [-12.401, 6.662, 10.321], [-4.954, 3.446, 10.786], [-10.437, 3.452, 10.792], [-15.922, 3.452, 10.786], [-4.956, 7.518, 10.79], [-10.44, 7.524, 10.787], [-15.92, 7.518, 10.791], [-2.214, 0.618, 10.766], [-7.693, 0.616, 10.793], [-13.185, 0.623, 10.795], [-2.205, 4.69, 10.798], [-7.697, 4.689, 10.791], [-13.189, 4.692, 10.783], [-2.98, 2.593, 11.274], [-8.461, 2.587, 11.283], [-13.95, 2.589, 11.288], [-2.977, 6.665, 11.286], [-8.466, 6.662, 11.285], [-13.951, 6.662, 11.273], [-0.242, 1.47, 11.275], [-5.718, 1.481, 11.284], [-11.208, 1.48, 11.278], [-0.238, 5.552, 11.294], [-5.718, 5.544, 11.282], [-11.209, 5.558, 11.272], [-2.618, 1.466, 12.806], [-8.109, 1.447, 12.873], [-13.594, 1.47, 12.874], [-2.61, 5.535, 12.87], [-8.11, 5.516, 12.862], [-13.596, 5.535, 12.841], [-5.358, 2.594, 12.883], [-10.858, 2.614, 12.849], [-16.34, 2.606, 12.808], [-5.353, 6.671, 12.858], [-10.843, 6.677, 12.867], [-16.346, 6.686, 12.872], [-3.38, 3.445, 13.197], [-8.883, 3.433, 13.212], [-14.378, 3.45, 13.24], [-3.388, 7.526, 13.189], [-8.864, 7.512, 13.22], [-14.364, 7.517, 13.23], [-0.647, 0.638, 13.197], [-6.148, 0.602, 13.217], [-11.621, 0.621, 13.206], [-0.636, 4.683, 13.241], [-6.139, 4.697, 13.209], [-11.624, 4.697, 13.194], [-1.46, 2.598, 13.676], [-6.946, 2.592, 13.653], [-12.433, 2.602, 13.694], [-1.468, 6.692, 13.686], [-6.949, 6.653, 13.65], [-12.438, 6.679, 13.62], [-4.194, 1.456, 13.662], [-9.699, 1.468, 13.645], [-15.195, 1.463, 13.665], [-4.186, 5.563, 13.664], [-9.701, 5.515, 13.67], [-15.18, 5.543, 13.643], [-11.26, 9.532, 16.032], [-9.32, 6.523, 16.049], [-8.038, 11.441, 16.027], [-14.495, 7.884, 16.073], [-12.773, 12.569, 15.847], [-19.298, 9.823, 15.876], [-17.814, 6.307, 16.128], [-16.035, 11.347, 15.788], [-22.644, 8.223, 16.036], [-21.235, 12.922, 15.973], [-10.384, 12.093, 18.408], [-8.615, 8.872, 18.278], [-7.041, 5.641, 18.406], [-13.661, 10.387, 18.396], [-11.984, 7.131, 18.237], [-18.596, 12.082, 18.39], [-16.93, 8.775, 18.389], [-15.284, 5.558, 18.28], [-21.783, 10.486, 18.279], [-20.246, 7.221, 18.35], [-11.162, 9.643, 20.666], [-9.516, 6.386, 20.666], [-7.871, 11.271, 20.666], [-14.453, 8.014, 20.666], [-12.807, 12.9, 20.666], [-19.389, 9.643, 20.666], [-17.744, 6.386, 20.666], [-16.098, 11.271, 20.666], [-22.68, 8.014, 20.666], [-21.035, 12.9, 20.666], [-10.339, 12.086, 23.142], [-8.694, 8.828, 23.142], [-7.048, 5.571, 23.142], [-13.63, 10.457, 23.142], [-11.984, 7.2, 23.142], [-18.567, 12.086, 23.142], [-16.921, 8.828, 23.142], [-15.276, 5.571, 23.142], [-21.858, 10.457, 23.142], [-20.212, 7.2, 23.142]]}, "work_of_adhesion_is_capped": "The calculated work to part is larger than the metal's own work of cohesion, so the work of adhesion is the latter. The work to part is the interface's, and a margin of under about 0.1 J/m² doesn't settle which would break first.", "notes_on_the_results": {"warnings": ["To fit the cell, the film's area is enlarged by over 5%. The metal's surface energy is that strained film's. The comparison with measurements used unstrained ones, so it doesn't test this one.", "The work to part, the contact angle and any cap on the work of adhesion are the strained film's too. A thick film or a drop would shed the strain, and its values would need a less strained cell."]}, "run_times": ["search of a film's placings with PET-MAD (184 atoms): 131 s on 16 vCPUs (AMD EPYC).", "r²SCAN+rVV10 relaxation of a slab, 5 runs (40 to 184 atoms): 30 to 1,031 s each on 16 vCPUs (AMD EPYC, Intel Xeon).", "r²SCAN+rVV10 relaxation of a metal's crystal and slab, 2 runs (8 atoms): 26 to 45 s each on 16 vCPUs (Intel Xeon)."]}